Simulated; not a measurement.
{"formula": "WIr3", "space_group": "P6_3/mmc", "property": "phonon-limited electrical resistivity", "method": {"name": "Harmonic phonons and their coupling to the electrons by linear response in PBEsol, with spin–orbit coupling, and then the Boltzmann equation, whose result our own script scales to the converged plasma energy", "program": "dft", "known_error": "In our tests on 16 heavy metals it gave 0.6 to 1.3 times the measured resistivities, and typically 0.85 times."}, "notes": ["The mesh of phonons stands for a supercell 13 Å wide. The electrons' smearing of 0.4 eV, with which the phonons were calculated, can hide a weak charge-density wave. For the sums over the Fermi surface, the phonons and their coupling were interpolated onto a much denser mesh.", "The resistivity that is given without an axis is the inverse of the conductivity's mean over directions, the mean free path is a mean too, and the plasma energy a root mean square.", "In our tests on 19 superconductors, which were without spin–orbit coupling, λ in PBEsol missed the value inferred from experiment by a factor of 1.4 on average.", "It's in PBEsol since we don't run r²SCAN's linear response with spin–orbit coupling."], "caution": "Some of these results are doubtful; see the notes after them.", "values": {"resistivity_300K_microohm_cm": 20, "resistivity_by_axis_300K_microohm_cm": {"a": 22, "c": 18}, "resistivity_rise_300K_percent_per_K": 0.36, "resistivity_77K_microohm_cm": 2.9, "resistivity_of_8nm_wire_along_best_of_three_axes_300K_microohm_cm": 25, "current_weighted_mean_free_path_300K_nm": 6.2, "drude_lifetime_300K_fs": 12, "electronic_thermal_conductivity_by_wiedemann_franz_300K_W_per_m_K": 36, "plasma_energy_eV": 4.6, "plasma_energy_by_axis_eV": {"a": 4.4, "c": 4.8}, "root_mean_square_fermi_speed_1e6_m_per_s": 0.46, "states_of_both_spins_at_fermi_level_per_eV_per_atom": 0.54, "electron_phonon_coupling_lambda": 0.36, "transport_electron_phonon_coupling": 0.37, "phonon_energy_below_which_half_of_the_transport_coupling_lies_meV": 19, "phonon_energy_below_which_half_of_the_resistivity_at_77K_lies_meV": 18}, "structure": {"cell": {"a": 5.508, "c": 4.397}, "sites": [["W", "2c", "1/3", "2/3", 0.25], ["Ir", "6h", 0.8336, 0.6672, 0.25]], "relaxed_in": "r²SCAN", "starting_structure": "a measured one from the Crystallography Open Database"}, "ground_state": {"method": "r²SCAN", "program": "dft", "energy_above_hull_meV_per_atom": 0, "magnetic_order": "none"}, "notes_on_the_results": {"notes": ["The values aren't for the structure given, but for the one to which it relaxes again in PBEsol without spin–orbit coupling, where its volume is 1.0% smaller.", "In μΩ cm, the resistivity is 1207 times the transport coupling, λ_tr, over the square of the plasma energy in eV, times 0.95 for how fully 300 K excites the phonons, and times 1.00 for the rest: the current favours the states that scatter least, and the bands change within kT of the Fermi level. The rise with temperature and the value at 77 K are by Ziman's formula, which at 77 K lay 10 to 80% above the full Boltzmann equation in our tests.", "The wire is a square one along c, the best of three directions at right angles, whose walls scatter every electron diffusely. Wires in other directions may differ: in our two tests on cubic metals, they gave up to 7% more in NiAl, and about twice as much in ReO₃.", "The mean free path isn't scaled to the converged plasma energy, and its convergence with the mesh for the Fermi surface wasn't checked. With an eighth of the points on the mesh for the Fermi surface, the resistivity comes out within 1%, and changes by up to 2% along single directions, and the wire's differs by under 1%. The full mesh's density of states is within 3% of the converged one. The phonons' own mesh wasn't refined. The phonons were calculated directly at none of the wavevectors that would double the primitive cell, so an instability there could be missed."]}, "run_times": {"this_property": ["PBEsol single point, 2 runs (8 atoms): 6 s (96 k-points) and 12 s (891 k-points) on 4 vCPUs (AMD EPYC).", "PBEsol relaxation (8 atoms, 441 k-points, 6 steps): 14 s on 4 vCPUs (AMD EPYC).", "PBEsol+SOC DFPT electron–phonon coupling with its ground state, Boltzmann resistivity and Eliashberg equations (8 atoms, 9×9×9 k-mesh, 3×3×3 q-mesh, 20×20×20 fine k- and q-mesh): 36 min on 60 vCPUs (Intel Xeon).", "Together these used 36 vCPU-hours."]}}